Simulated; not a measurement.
{"formula": "SmCo9Si4", "space_group": "I4/mcm", "property": "plasma frequency and Fermi velocity", "method": {"name": "r²SCAN", "program": "Our DFT code and BoltzTraP2 26.3.1", "known_error": "In our tests on 28 metals, its plasma frequencies missed the measured ones by 13% in the median and were mostly too high, most of all in the magnets Fe and FeSn, at 1.7 and 2.6 times the measured."}, "notes": ["BoltzTraP2 interpolated the bands from 2691 irreducible k-points. The sums over the Fermi surface are at 300 K, without spin–orbit coupling. The plasma frequency is Drude's, unscreened. All electrons are taken to have one mean free path λ, which isn't calculated. Correlations that make electrons heavier are left out.", "These are the figures of the magnetic order that is given, and can change much with that order.", "The remaining notes are on the crystal's structure and ground state.", "Sm is calculated as trivalent, with its 4f electrons held in the core, so their moment and levels are left out. Its PAW file is pslibrary's, regenerated with an added f projector that was set by agreement with VASP.", "r²SCAN can give a metal moments that are too large, or that the real one lacks, and can choose the wrong order."], "values": {"plasma_frequency_eV": 2.33, "rms_fermi_velocity_1e5_m_per_s": 2.8, "resistivity_times_mean_free_path_1e-16_ohm_m2": 29.0, "lowest_plasma_frequency_eV": 2.25, "highest_plasma_frequency_eV": 2.48, "resistivity_times_mean_free_path_along_best_axis_1e-16_ohm_m2": 25.9, "resistivity_times_mean_free_path_along_worst_axis_1e-16_ohm_m2": 30.9, "spin_polarisation_of_current_percent": 97}, "structure": {"cell": {"a": 7.672, "c": 11.557}, "sites": [["Sm", "4a", 0, 0, 0.25], ["Co", "4d", 0, 0.5, 0], ["Co", "16k", 0.0682, 0.1964, 0], ["Co", "16l", 0.1288, 0.6288, 0.3197], ["Si", "16l", 0.1674, 0.6674, 0.1244]], "relaxed_in": "r²SCAN", "starting_structure": "a measured one from the Crystallography Open Database"}, "ground_state": {"method": "r²SCAN", "program": "our DFT code", "energy_above_hull_meV_per_atom": 0, "magnetic_order_without_4f_moments": "ferromagnetic"}, "notes_on_the_results": {"notes": ["The plasma frequency is 2.25 eV in the ab plane and 2.48 along c, with a root mean square of 2.33.", "The resistivity times λ is 30.9 × 10⁻¹⁶ Ω m² in the ab plane and 25.9 along c, with a harmonic mean of 29.0.", "The mean plasma frequency is 2.32 eV for the majority spin and 0.26 eV for the minority spin, which add in squares. In these sums the two spins have 0.26 and 0.06 states per eV and atom, with root-mean-square velocities of 3.08 and 0.73 × 10⁵ m/s. With one relaxation time, the current's spin polarisation is 97%, in favour of the majority spin."]}, "run_times": {"this_property": ["Our DFT code, r²SCAN single point with band energies, 34 runs (28 atoms, 400 k-points, spin-polarised): from 57 s (bands at 30 k-points) to 2.6 min (bands at 177 k-points) on 16 vCPUs (AMD EPYC), summing to 65 min.", "BoltzTraP2, band interpolation and Boltzmann transport, 6 runs (28 atoms): from 6 s (26 bands, 30 irreducible k-points) to 60 s (27 bands, 2,691 irreducible k-points) on 4 vCPUs (AMD EPYC), summing to 1.8 min.", "Together these used 18 vCPU-hours."]}}